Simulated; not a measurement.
{"material": "amorphous InGaZnO₄", "defect": "interstitial Ni", "method": "These results are calculated by density functional theory, in the hybrid HSE06 unless a key names another functional. The film is modelled by 6 periodic cells, with no surface, which were chosen from 8 for a low energy and a wide gap. First the learned potential PET-MAD-S 1.6 quenched them from the melt at about 60 K/ps, with springs to keep hot anions from pairing. r²SCAN then aged each by keeping whichever of over 100 local disturbances lowered it, and r²SCAN+rVV10 relaxed it to zero stress. Plain r²SCAN then relaxed its atoms once more. Each site is a random hollow of a cell. The film only relaxes about the defect, and isn't melted or annealed with it, so an impurity that was there during growth may be bonded otherwise. The search can move the defect by a bond or more, and to another place at each charge. Our plane-wave PAW DFT code relaxed each charge at fixed volume and spin, first in r²SCAN (500 eV) from distorted starts and from the neighbouring charges' structures, and then in HSE06 (450 eV) from the best of those, at the k-point (¼, ¼, ¼), with Γ too for the band edges. Spin–orbit coupling and zero-point motion are left out. Charged cells have Kumagai and Oba's correction, and vertical levels that of Gake et al., both in our own code, with the film's dielectric constants from perturbation theory in r²SCAN, at Γ in one to three of its cells.", "known_error": "In our tests, mostly on vacancies, H and main-group guests in oxides and nitrides, a site's thermodynamic level in HSE06 moved by 0.05 eV in VASP at the same structures (root mean square), by 0.2 in a cell four times as large, and by 0.2 with 60% more starts, which moved a mean of six sites by 0.1. Most hardly moved, and a few by 1 eV or more. Those starts moved HSE06's vertical levels by 0.4 eV, and formation energies in both HSE06 and r²SCAN by 0.2, apart from two sites in Si₃N₄. Where we compared them, HSE06's gaps of such cells lay from about 1.5 eV under measured ones (SiO₂ and AlN) to about 1 over (Nb₂O₅), so whether a level near an edge is in a real film's gap isn't settled.", "check_against_measurements": "In HSE06, eleven vertical levels in amorphous oxides were 0.9 eV from measured absorption, photoemission and detrapping energies (root mean square), which misses our bar of 0.6, though an absorption also has the attraction that these leave out. The error in a change was 1.2 eV, against 2.1 for predicting none. HSE06's thermodynamic levels in two silicate glasses failed against redox potentials in melts: under 80% of pairs were in order, and changes were worse than predicting none. A melt compensates each charge and these cells don't, and the errors follow the defect's charge, by about 1 eV for each unit.", "definitions": "A level is the Fermi level at which two relaxed charges are equal in energy, whatever barrier lies between them. A vertical level keeps the atoms of its first charge, and has no attraction between electron and hole. Each method's edges are its own highest filled and lowest empty levels of the same cell with nothing added. They can be tail states, and they and the film's own traps can lie on the miscoordinated atoms that a fast quench leaves. U is the level at which a charge gains an electron less that at which it loses one. It is given only at sites where every carrier is on or beside the defect, and the spin on the Ni changes in both steps with no bond between anions made or broken, so its mean needn't be the difference of the mean levels. A carrier counts as spread if under about half of it lies in a sphere of 15 atoms' volume. So small a cell can't hold a shallow, hydrogen-like state. A state with no unpaired electron is spin-restricted. Each method has its own state of each charge, which is the lowest that it found, except that one with a spread carrier has to be 0.7 eV lower to count, and one with a carrier trapped elsewhere 0.5 eV. Charges that weren't tried can be lower, as the film itself can trap further carriers. A bond is any contact within 0.45 Å of the covalent radii's sum that no third atom bridges at over 80°. Formation energies have the Fermi level at the method's own valence edge, and exchange atoms with fcc Ni. They leave out what the glass itself gained, where undoing the defect shows a gain. If the Ni held all the change, its formal valence would be the charge. An atom's spin or share is that in its Voronoi cell.", "charges_tried": ["+3", "+2", "+1", "0"], "charges_left_out_as_too_large_for_the_cell": ["+4"], "site": "5 of 6", "place_angstrom": [7.74, 10.06, 7.12], "the_host_cells_atoms_by_number_of_bonds_in_r2scan": {"Ga": {"4": 8, "5": 6, "6": 1}, "In": {"5": 9, "6": 6}, "O": {"3": 26, "4": 33, "5": 1}, "Zn": {"4": 9, "5": 6}}, "structure_before_relaxing_made_from_the_r2scan_host": {"lattice_angstrom": [[10.6, -0.059, 0.395], [-0.066, 11.175, 0.141], [0.393, 0.138, 10.858]], "positions_angstrom": {"Ga1": [1.38, 1.58, 4.5], "Ga2": [7.53, 7.0, 7.79], "Ga3": [9.62, 3.79, 11.62], "Ga4": [6.83, 8.03, 1.94], "Ga5": [9.24, 5.79, 5.77], "Ga6": [1.79, 3.6, 10.09], "Ga7": [7.7, 9.01, 9.91], "Ga8": [8.9, 9.95, 2.84], "Ga9": [10.63, 9.94, 10.48], "Ga10": [6.16, 10.02, 4.34], "Ga11": [10.18, 0.3, 7.82], "Ga12": [4.55, 5.73, 8.02], "Ga13": [0.6, 0.94, 1.08], "Ga14": [3.79, 7.86, 2.95], "Ga15": [2.96, 10.73, 3.1], "In16": [4.74, 8.88, 8.29], "In17": [4.04, 1.18, 6.01], "In18": [5.61, 6.95, 5.17], "In19": [6.97, 5.19, 2.85], "In20": [2.23, 6.42, 6.03], "In21": [8.05, 1.34, 9.71], "In22": [6.56, 4.03, 5.97], "In23": [4.73, 2.64, 8.94], "In24": [10.04, 5.07, 8.82], "In25": [2.7, 0.05, 8.93], "In26": [8.59, 1.82, 3.44], "In27": [10.65, 8.45, 7.77], "In28": [0.81, 7.82, 3.64], "In29": [9.82, 7.12, 0.9], "In30": [0.23, 4.5, 3.02], "O31": [0.6, 2.84, 11.37], "O32": [8.21, 6.08, 9.19], "O33": [2.21, 4.14, 2.46], "O34": [0.51, 6.43, 2.05], "O35": [2.48, 11.25, 4.87], "O36": [0.88, 3.6, 8.49], "O37": [1.32, 8.24, 10.39], "O38": [10.33, 5.34, 10.89], "O39": [8.12, 6.76, 2.06], "O40": [5.58, 7.15, 3.04], "O41": [2.74, 2.77, 5.14], "O42": [0.54, 1.57, 6.31], "O43": [2.83, 6.67, 3.99], "O44": [5.39, 4.55, 9.18], "O45": [3.86, 10.44, 7.25], "O46": [8.47, 1.33, 7.61], "O47": [1.84, 1.09, 2.49], "O48": [6.68, 8.7, 5.5], "O49": [3.15, 2.37, 10.46], "O50": [8.86, 3.96, 2.55], "O51": [7.97, 11.05, 4.67], "O52": [1.2, -0.35, -0.07], "O53": [6.78, 8.56, 8.34], "O54": [3.13, 1.77, 7.86], "O55": [9.65, 8.81, 4.06], "O56": [5.58, 0.54, 4.77], "O57": [8.51, 3.34, 10.25], "O58": [6.19, 5.92, 7.02], "O59": [2.16, 9.14, 2.52], "O60": [5.65, 2.38, 6.96], "O61": [4.06, 10.01, 10.06], "O62": [4.07, 7.58, 6.56], "O63": [4.29, 9.35, 4.07], "O64": [10.51, 2.56, 4.36], "O65": [3.48, 7.29, 1.2], "O66": [7.12, 10.67, 10.28], "O67": [7.86, 2.65, 5.19], "O68": [10.95, 5.73, 5.14], "O69": [5.98, 4.92, 0.96], "O70": [9.68, 0.44, 2.34], "O71": [9.35, 9.18, 1.2], "O72": [4.34, 11.2, 1.99], "O73": [1.4, 8.38, 5.66], "O74": [4.21, 7.08, 9.25], "O75": [0.95, 6.62, 7.83], "O76": [9.0, 7.33, 6.73], "O77": [7.11, 1.85, 1.99], "O78": [5.32, 4.84, 4.45], "O79": [6.61, 8.07, 11.09], "O80": [1.01, 10.21, 8.31], "O81": [9.51, 10.02, 7.08], "O82": [9.87, 11.61, 9.85], "O83": [7.02, 9.69, 2.68], "O84": [9.47, 8.56, 9.65], "O85": [2.6, 5.19, 10.42], "O86": [4.55, 2.83, 2.53], "O87": [6.02, 1.85, 10.33], "O88": [9.13, 4.42, 7.02], "O89": [7.72, 5.6, 4.8], "O90": [3.25, 4.88, 7.04], "Zn91": [2.38, 8.95, 0.52], "Zn92": [7.26, 0.97, 6.08], "Zn93": [7.14, 4.77, 10.0], "Zn94": [3.66, 4.05, 3.83], "Zn95": [3.07, 9.4, 5.75], "Zn96": [8.57, 9.28, 5.63], "Zn97": [1.99, 3.18, 6.99], "Zn98": [5.28, 6.62, 10.97], "Zn99": [5.12, -0.26, 0.12], "Zn100": [5.55, 1.21, 2.92], "Zn101": [2.28, 5.76, 1.36], "Zn102": [5.82, 2.95, 1.01], "Zn103": [2.97, 2.49, 1.53], "Zn104": [9.54, 2.65, 6.36], "Zn105": [2.14, 6.77, 9.43], "Ni106": [7.74, 10.06, 7.12]}}, "gap_in_hse06_ev": 2.5, "gap_in_r2scan_ev": 1.34, "levels": [{"charges": "+3/+2", "above_valence_edge_in_hse06_ev": 0.97, "below_conduction_edge_in_hse06_ev": 1.54, "above_valence_edge_in_r2scan_ev": 0.57}, {"charges": "+2/+1", "above_valence_edge_in_hse06_ev": 2.87, "below_conduction_edge_in_hse06_ev": -0.37, "above_valence_edge_in_r2scan_ev": 1.79, "notes_on_hse06": ["Here it lies above the conduction edge, so charge +1 is at best metastable."]}, {"charges": "+1/0", "above_valence_edge_in_hse06_ev": null, "below_conduction_edge_in_hse06_ev": null, "above_valence_edge_in_r2scan_ev": 2.44, "notes_on_hse06": ["Here there is no value, as a carrier is spread over the cell at charge 0."]}], "vertical_levels": [{"from_charge": "+3", "to_charge": "+2", "above_valence_edge_in_hse06_ev": 2.24, "below_conduction_edge_in_hse06_ev": 0.26}, {"from_charge": "+2", "to_charge": "+3", "above_valence_edge_in_hse06_ev": -0.47, "below_conduction_edge_in_hse06_ev": 2.97, "notes_on_hse06": ["Here it lies within the valence band."]}, {"from_charge": "+1", "to_charge": "+2", "above_valence_edge_in_hse06_ev": 1.07, "below_conduction_edge_in_hse06_ev": 1.43}], "u_by_charge_in_hse06_ev": {"+2": 1.91}, "states_in_hse06": [{"charge": "+3", "unpaired_electrons": 1, "carriers": "on or beside the defect", "lowest_of_the_charges_tried_at_fermi_levels": "below 0.97 eV", "formation_energy_in_r2scan_ev": -2.98, "correction_included_in_hse06_ev": 1.64, "bonds_of_the_added_Ni": "O at 1.78, O at 1.85, O at 1.86, O at 1.94, O at 2.20 Å", "atoms_with_most_spin": [{"atom": "Ni106", "spin": 1.02}], "other_minima": [{"uncorrected_energy_over_this_in_hse06_ev": 0.69, "unpaired_electrons": 3}], "unpaired_electrons_tried_in_either_method": [1, 3], "starts": {"HSE06": 2, "r²SCAN": 24}, "largest_force_ev_per_angstrom": 0.013, "relaxed_positions_of_atoms_that_moved_over_0.15_angstrom": {"Ga1": [1.39, 1.71, 4.37], "Ga2": [7.39, 6.91, 7.75], "Ga4": [6.83, 8.17, 2.05], "Ga10": [6.05, 9.96, 4.51], "Ga11": [10.08, 0.29, 7.97], "In18": [5.25, 6.82, 5.15], "In19": [7.0, 5.36, 2.85], "In21": [8.03, 1.38, 9.89], "In26": [8.62, 2.14, 3.37], "In27": [10.6, 8.37, 8.01], "O35": [2.24, 11.14, 4.82], "O39": [8.18, 6.96, 2.2], "O42": [0.32, 1.15, 6.01], "O43": [3.12, 6.62, 4.2], "O46": [8.54, 1.39, 7.79], "O48": [6.64, 8.4, 5.41], "O50": [8.91, 4.1, 2.5], "O51": [7.6, 10.66, 5.46], "O55": [9.76, 9.22, 4.41], "O56": [5.41, 0.51, 4.61], "O62": [3.96, 7.67, 6.66], "O64": [10.53, 2.77, 4.39], "O66": [7.03, 10.7, 10.16], "O67": [7.87, 2.45, 5.23], "O68": [10.97, 5.93, 5.12], "O70": [9.71, 0.52, 2.65], "O71": [9.52, 9.22, 1.4], "O73": [1.3, 8.52, 5.67], "O82": [9.81, 11.58, 10.0], "O83": [7.09, 9.8, 2.88], "O84": [9.41, 8.61, 9.79], "O88": [9.28, 4.4, 6.98], "O89": [7.85, 5.36, 4.78], "Zn92": [7.19, 0.99, 6.41], "Zn96": [10.94, 10.33, 5.68], "Zn97": [2.18, 3.32, 7.0], "Zn100": [5.57, 1.13, 2.79], "Ni106": [8.24, 9.09, 6.0]}}, {"charge": "+2", "unpaired_electrons": 2, "carriers": "on or beside the defect", "lowest_of_the_charges_tried_at_fermi_levels": "above 0.97 eV", "formation_energy_in_r2scan_ev": -2.41, "correction_included_in_hse06_ev": 0.89, "bonds_of_the_added_Ni": "O at 1.94, O at 1.98, O at 2.01, O at 2.10, O at 2.12 Å", "atoms_with_most_spin": [{"atom": "Ni106", "spin": 1.74}], "other_minima": [{"uncorrected_energy_over_this_in_hse06_ev": 0.61, "unpaired_electrons": 0}], "unpaired_electrons_tried_in_either_method": [0, 2], "starts": {"HSE06": 2, "r²SCAN": 20}, "largest_force_ev_per_angstrom": 0.036, "relaxed_positions_of_atoms_that_moved_over_0.15_angstrom": {"Ga1": [1.43, 1.7, 4.41], "O35": [2.13, 11.11, 4.79], "O39": [8.17, 6.87, 2.17], "O41": [2.86, 2.67, 5.12], "O46": [8.58, 1.37, 7.71], "O51": [7.79, 10.98, 5.01], "O55": [9.86, 9.07, 4.26], "O56": [5.34, 0.53, 4.58], "O70": [9.74, 0.44, 2.59], "O81": [9.78, 10.11, 6.91], "Zn92": [7.3, 1.03, 6.27], "Zn95": [3.21, 9.28, 5.74], "Zn96": [11.05, 10.14, 5.47], "Zn100": [5.51, 1.18, 2.77], "Ni106": [8.4, 9.23, 5.79]}}, {"charge": "+1", "unpaired_electrons": 1, "carriers": "on or beside the defect", "formation_energy_in_r2scan_ev": -0.62, "correction_included_in_hse06_ev": 0.33, "bonds_of_the_added_Ni": "O at 2.01, O at 2.02, O at 2.05, O at 2.22, Zn at 2.49 Å", "atoms_with_most_spin": [{"atom": "Ni106", "spin": 1.02}], "other_minima": [{"uncorrected_energy_over_this_in_hse06_ev": -0.16, "unpaired_electrons": 3, "carriers": "some away from the defect"}, {"uncorrected_energy_over_this_in_hse06_ev": 0.23, "unpaired_electrons": 1}], "unpaired_electrons_tried_in_either_method": [1, 3], "starts": {"HSE06": 3, "r²SCAN": 22}, "largest_force_ev_per_angstrom": 0.03, "relaxed_positions_of_atoms_that_moved_over_0.15_angstrom": {"Ga7": [7.75, 8.94, 10.04], "In21": [8.1, 1.37, 9.86], "O46": [8.39, 1.2, 7.7], "O66": [7.08, 10.65, 10.09], "O71": [9.22, 9.18, 1.14], "Ni106": [7.64, 10.48, 7.95]}}, {"charge": "0", "unpaired_electrons": 2, "carriers": "some spread over the cell", "formation_energy_in_r2scan_ev": 1.82, "bonds_of_the_added_Ni": "O at 2.01, O at 2.03, O at 2.06, O at 2.22, Zn at 2.48 Å", "atoms_with_most_spin": [{"atom": "Ni106", "spin": 1.05}], "other_minima": [{"uncorrected_energy_over_this_in_hse06_ev": 0.93, "unpaired_electrons": 0, "carriers": "on or beside the defect"}], "unpaired_electrons_tried_in_either_method": [0, 2], "starts": {"HSE06": 2, "r²SCAN": 20}, "largest_force_ev_per_angstrom": 0.033, "relaxed_positions_of_atoms_that_moved_over_0.15_angstrom": {"Ga7": [7.75, 8.93, 10.04], "In21": [8.11, 1.37, 9.88], "O46": [8.41, 1.22, 7.71], "O66": [7.09, 10.65, 10.09], "Ni106": [7.64, 10.5, 7.95]}}]}